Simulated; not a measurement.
{"formula": "Nb2BN", "space_group": "Cmcm", "property": "electric field gradients and quadrupole couplings", "method": {"name": "r²SCAN", "program": "dft", "known_error": "In our tests on 74 crystals, 83 quadrupole couplings of various elements lay typically 10% from the measured ones, and within 25% four times in five, though small ones can be far off."}, "notes": ["The gradients are for atoms at rest. Vzz is the tensor's principal value of largest size. A coupling is the size of eQVzz/h, for the isotope's tabulated quadrupole moment Q (Stone, IAEA, INDC(NDS)-0833, 2021). A site's number counts its element's sites in the structure's order."], "caution": "Some of these results are doubtful; see the notes after them.", "values": {"sites": {"Nb1": {"Vzz_1e21_V_per_m2": -0.85, "asymmetry": 0.64, "isotope": "93Nb", "quadrupole_coupling_size_MHz": 6.56, "highest_NQR_line_MHz": 1.06}, "Nb2": {"Vzz_1e21_V_per_m2": -2.04, "asymmetry": 0.32, "isotope": "93Nb", "quadrupole_coupling_size_MHz": 15.8, "highest_NQR_line_MHz": 2.61}, "B": {"Vzz_1e21_V_per_m2": -0.35, "asymmetry": 0.26, "Vzz_axis": "along a", "isotope": "11B", "quadrupole_coupling_size_MHz": 0.34, "highest_NQR_line_MHz": 0.172}, "N": {"Vzz_1e21_V_per_m2": 0.11, "asymmetry": 0.52, "isotope": "14N", "quadrupole_coupling_size_MHz": 0.052, "highest_NQR_line_MHz": 0.046}}}, "structure": {"cell": {"a": 3.166, "b": 17.91, "c": 3.115}, "sites": [["Nb", "4c", 0, 0.073, 0.25], ["Nb", "4c", 0, 0.3187, 0.25], ["B", "4c", 0, 0.4728, 0.25], ["N", "4c", 0, 0.1944, 0.25]], "relaxed_in": "r²SCAN", "starting_structure": "a calculated one from the Open Quantum Materials Database"}, "ground_state": {"method": "r²SCAN", "program": "dft", "energy_above_hull_meV_per_atom": 33, "magnetic_order": "none"}, "notes_on_the_results": {"notes": ["By Löwdin's projections, B's p orbital along the axis of Vzz holds 0.91 electrons, and the two across it 0.85 each on average. These counts move charge from anions to cations, so they compare only between sites with like neighbours, and to about 0.03 electron. In our tests an imbalance of under 0.2 electron followed the gradient poorly.", "At Nb1, Nb2 and N, a coarser mesh of k-points may change the gradient by up to a quarter, or by 0.04 × 10²¹ V/m² where it is small."]}, "run_times": {"this_property": ["r²SCAN single point with electric field gradients, 2 runs (8 atoms): 7 s (2,080 k-points) and 10 s (4,680 k-points) on 16 vCPUs (AMD EPYC).", "r²SCAN single point (8 atoms, 1,056 k-points): 30 s on 4 vCPUs (AMD EPYC).", "Together these used 6.5 vCPU-minutes."]}}